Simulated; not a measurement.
{"formula": "CaInVF6", "space_group": "P312", "property": "infrared spectrum", "method": {"name": "r²SCAN+U (U = 1 eV on V), from the harmonic vibrations at Γ and the Born charges, with those charges from Berry phases, and with the electronic permittivity in HSE06", "program": "dft", "known_error": "In our tests of r²SCAN on 200 measured infrared and Raman lines of 41 crystals, half of the frequencies were within 1.6% and nine in ten within 7%, soft ones worst, but no intensity was compared with a measurement; none of those tests was on a magnet."}, "notes": ["In our tests HSE06's electronic permittivity was 5% below the measured one in MnO, and 7 to 25% below PBEsol+U's in four oxides.", "By symmetry, the optical modes are 3A1, seen in Raman spectra alone; 5A2, seen in infrared spectra alone; and 8E, seen in both Raman and infrared spectra.", "Only a few kinds of bond are examined in naming a mode's motion, so it may also stretch others.", "The lines are at their harmonic, transverse frequencies. Stability away from Γ wasn't calculated. Intensities are areas, averaged over directions and for a mole of the formula as it's written. A relative one has the largest as 100, and is null where symmetry forbids the line. Brackets give the direction of the field that is absorbed. Only the main shares of the kinetic energy are given.", "The remaining notes are on the crystal's structure and ground state.", "In our tests on five chlorides and bromides, the gap in r²SCAN with a U was up to 1.5 eV too narrow. We have tested no fluoride, whose gap may be several eV too narrow.", "r²SCAN+U can choose the wrong magnetic order, or give one to a crystal that really has none."], "caution": "The crystal's structure or ground state is in some doubt; see the notes after the results.", "values": {"infrared_active_lines": 13, "strongest_line_cm-1": 475, "its_intensity_km_per_mol": 958, "total_intensity_km_per_mol": 2888, "highest_polar_longitudinal_frequency_cm-1": 563, "lines": [{"frequency_cm-1": 49, "symmetry": "A2 (∥ c)", "relative_intensity": 8, "raman_active": false, "kinetic_energy": "In 46%, F 42%"}, {"frequency_cm-1": 53, "symmetry": "E (⊥ c)", "relative_intensity": 10, "raman_active": true, "kinetic_energy": "In 63%, F 23%"}, {"frequency_cm-1": 76, "symmetry": "A2 (∥ c)", "relative_intensity": 4, "raman_active": false, "kinetic_energy": "F 54%, Ca 28%, In 18%"}, {"frequency_cm-1": 98, "symmetry": "E (⊥ c)", "relative_intensity": 0, "raman_active": true, "kinetic_energy": "F 97%", "motion": "turns VF₆ groups"}, {"frequency_cm-1": 155, "symmetry": "A2 (∥ c)", "relative_intensity": 3, "raman_active": false, "kinetic_energy": "F 48%, Ca 29%, V 23%"}, {"frequency_cm-1": 194, "symmetry": "A1", "relative_intensity": null, "raman_active": true, "kinetic_energy": "F 100%", "motion": "bends VF₆ groups"}, {"frequency_cm-1": 196, "symmetry": "E (⊥ c)", "relative_intensity": 7, "raman_active": true, "kinetic_energy": "F 87%", "motion": "bends VF₆ groups"}, {"frequency_cm-1": 242, "symmetry": "E (⊥ c)", "relative_intensity": 16, "raman_active": true, "kinetic_energy": "F 73%, Ca 23%"}, {"frequency_cm-1": 278, "symmetry": "E (⊥ c)", "relative_intensity": 2, "raman_active": true, "kinetic_energy": "F 69%, V 16%", "motion": "bends VF₆ groups"}, {"frequency_cm-1": 286, "symmetry": "E (⊥ c)", "relative_intensity": 2, "raman_active": true, "kinetic_energy": "F 99%", "motion": "stretches V–F antisymmetrically"}, {"frequency_cm-1": 318, "symmetry": "A2 (∥ c)", "relative_intensity": 11, "raman_active": false, "kinetic_energy": "F 71%, Ca 27%"}, {"frequency_cm-1": 353, "symmetry": "E (⊥ c)", "relative_intensity": 70, "raman_active": true, "kinetic_energy": "F 68%, Ca 28%", "motion": "bends VF₆ groups"}, {"frequency_cm-1": 361, "symmetry": "A1", "relative_intensity": null, "raman_active": true, "kinetic_energy": "F 100%", "motion": "bends VF₆ groups"}, {"frequency_cm-1": 447, "symmetry": "A2 (∥ c)", "relative_intensity": 69, "raman_active": false, "kinetic_energy": "F 50%, V 48%", "motion": "stretches V–F antisymmetrically"}, {"frequency_cm-1": 475, "symmetry": "E (⊥ c)", "relative_intensity": 100, "raman_active": true, "kinetic_energy": "V 51%, F 47%", "motion": "stretches V–F antisymmetrically"}, {"frequency_cm-1": 499, "symmetry": "A1", "relative_intensity": null, "raman_active": true, "kinetic_energy": "F 100%", "motion": "stretches V–F symmetrically"}]}, "structure": {"cell": {"a": 5.712, "c": 5.647}, "sites": [["Ca", "1a", 0, 0, 0], ["In", "1d", "1/3", "2/3", 0.5], ["V", "1e", "2/3", "1/3", 0], ["F", "6l", 0.3732, 0.0576, 0.8089]], "relaxed_in": "r²SCAN+U (U = 1 eV on V)", "starting_structure": "a calculated one from the Alexandria database"}, "ground_state": {"method": "r²SCAN+U", "program": "dft", "energy_above_hull_meV_per_atom": 83, "magnetic_order": "ferromagnetic", "kind_of_order_is_decided_in_this_method": false}, "notes_on_the_results": {"notes": ["The Born charges, as means over directions and each element's atoms, are 2.40 for Ca, 1.76 for In, 3.33 for V and −1.25 for F. A line's dipole needn't follow from the mean Born charges, since their principal values run from −1.99 to −0.60 for F.", "The remaining notes are on the crystal's structure and ground state.", "The magnetic order is undecided, since the lowest states are too close to rank with confidence.", "The gap depends on the order: in r²SCAN+U and on the same k-points, another state, with opposed spins and no net moment, has a gap that is 0.13 eV wider."]}, "run_times": {"this_property": ["r²SCAN+U finite-difference Γ-point phonons with their ground state (9 atoms, 5×5×5 k-mesh, spin-polarised): 7.8 min on 16 vCPUs (Intel Xeon).", "r²SCAN+U single point with Berry-phase polarisation (9 atoms, 5×5×5 k-mesh, spin-polarised): 25 s on 4 vCPUs (Intel Xeon).", "r²SCAN+U single point with Berry-phase polarisation, 9 runs (9 atoms, 5×5×5 k-mesh, spin-polarised): 9 to 33 s each on 16 vCPUs, summing to 3.0 min.", "HSE06 single point (9 atoms, 36 k-points, spin-polarised): 31 s on 16 vCPUs (AMD EPYC).", "HSE06 DFPT permittivity and Born charges with their ground state (9 atoms, 36 k-points, further k-points of its own for the field's response, spin-polarised): 3.2 min on 16 vCPUs (Intel Xeon).", "Together these used 3.9 vCPU-hours."]}}